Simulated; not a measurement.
{"formula": "VRuIrPt", "space_group": "Pmmm", "property": "Mössbauer parameters", "of": {"nucleus": "99Ru"}, "method": {"name": "r²SCAN", "program": "dft", "known_error": "In our tests its isomer shifts missed 11 measured ones by 0.06 mm/s on average, of a range of 1.9."}, "notes": ["The parameters are for atoms at rest. Velocities are for the γ ray of 89.4 keV. The coupling is eQVzz, for the excited level's tabulated quadrupole moment Q of +231 mb (Stone, IAEA, INDC(NDS)-0833, 2021).", "The isomer shift is against Ru metal, from the density at the nucleus by a straight line that is fitted to the measured shifts of 11 sites. Four of those are complex ions, which we calculated in salts of our own choice. We haven't compared this nucleus's calculated couplings with measured ones.", "Spin–orbit coupling is left out, which can move the gradients at and beside Ir and Pt. In our tests it moved some heavy elements' by next to nothing, and Bi's in Bi₂Se₃ by over half."], "values": {"sites": {"Ru": {"isomer_shift_mm_per_s": -0.14, "quadrupole_coupling_mm_per_s": -0.19, "Vzz_1e21_V_per_m2": -2.48, "asymmetry": 0.53, "Vzz_axis": "along c"}}}, "structure": {"cell": {"a": 3.762, "b": 3.817, "c": 3.866}, "sites": [["V", "1a", 0, 0, 0], ["Ru", "1f", 0.5, 0.5, 0], ["Ir", "1d", 0.5, 0, 0.5], ["Pt", "1g", 0, 0.5, 0.5]], "relaxed_in": "r²SCAN", "starting_structure": "a calculated one from the Alexandria database"}, "ground_state": {"method": "r²SCAN", "program": "dft", "energy_above_hull_meV_per_atom": 13, "magnetic_order": "none"}, "notes_on_the_results": {"notes": ["By Löwdin's projections, Ru's d orbitals hold 7.31 electrons, and dxy + dx²−y² − (dxz + dyz)/2 − dz² is +0.04, with z along the axis of Vzz. These counts move charge from anions to cations, so they compare only between sites with like neighbours, and to about 0.03 electron. A positive imbalance makes Vzz more positive, but uneven p orbitals, which aren't counted, often outweigh it."]}, "run_times": {"this_property": ["r²SCAN single point with electric field gradients, 2 runs (4 atoms): 14 s (6,750 k-points) and 32 s (17,640 k-points) on 16 vCPUs (AMD EPYC).", "r²SCAN single point (4 atoms, 3,744 k-points): 36 s on 4 vCPUs (AMD EPYC).", "Together these used 15 vCPU-minutes."]}}